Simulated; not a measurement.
{"material": "amorphous SiO₂/largely crystalline HfO₂ with an oxide layer of 50% Be and 50% Nb, at 10.9×10¹⁴ cations/cm²", "family": "thinner and thicker dipole layers between amorphous silica and largely crystalline hafnia", "design": {"dopant": "Nb", "codopant": "Be", "share": 50, "cations": 12}, "added_cations_1e14_per_cm2": {"Be": 5.44, "Nb": 5.44}, "method": "Learned potentials made this structure. NEP89 quenched the two films, and PET-MAD relaxed them, and then, with every mass set to 25 u, melted the middle of the stack at 5000 K, held it at 3200 K for 4.5 ps, cooled it to 1400 K in 9 ps and then to 100 K, and relaxed it. r²SCAN at 500 eV (PAW, Γ point, dipole correction) then relaxed it for up to 12 steps, towards 0.12 eV/Å. Atoms tagged 0 stayed where the potentials put them, and those tagged 2 moved as one body. The undoped stacks' and crystalline oxides' values were calculated beforehand in the DFT code, with the same PAW files. A threshold shift is the vacuum step of a blank, which is the same stack with a layer of HfO₂, less this stack's. The blank's layer has as many cations as this one. What HSE06 adds to the blank is taken from a blank with eight. No cell was tested for whether bonds still join the silica to the hafnia.", "check_against_measurements": "At this dose the method failed its check. With La, Al and Y, mean shifts from the blank were 0.37 V off, where predicting no shift gives 0.29, though the three came out in the measured order. From the stack with no layer, which wasn't the check's zero, they were 0.20 V off. The measured values were interpolated or scaled from other doses, and the other elements and quantities are unchecked at this one. No measured shift was compared for Be. No measured shift was compared for Nb.", "limits": "There is no silicon channel, gate metal or fixed charge, and the layer was put at the interface by hand. The potentials have no explicit long-range electrostatics. PET-MAD's energies favour large dipoles more than r²SCAN's do, so it probably exaggerates differences between layers. The slab's free faces can set its gap. The melt's height is fixed by an assumed volume for each oxide, which the added thickness mostly repeats.", "note": "This is one small glass. Its step scatters from glass to glass by 0.6 to 1.2 V, depending on the layer, so only the mean of many is a prediction. A state's shares are as the DFT code divides it among the atoms, and another division would give other shares.", "zero_of_the_shifts": "The blank only adds HfO₂ to HfO₂, which should shift nothing, yet its vacuum step lies 0.41 ± 0.05 V from that of the stack with no layer, for an unknown cause. So the zero of these shifts is unsure by about that much, and those from the blank were mostly more negative than the measured ones. This layer's mean shift is negative from the blank and positive from the stack with no layer, so the calculation doesn't show which way it moves a threshold.", "threshold_shift_of_all_cells_V": {"mean": -0.128, "standard_error": 0.07, "cells": 126, "mean_from_the_stack_with_no_layer": 0.292}, "r2SCAN": {"vacuum_step_hafnia_less_silica_eV": -0.552, "slab_gap_eV": 2.749, "highest_filled_state_shares": {"Si": 0.0, "O": 0.95, "Hf": 0.05, "Nb": 0.0, "Be": 0.0}, "lowest_empty_state_shares": {"Si": 0.0, "O": 0.31, "Hf": 0.03, "Nb": 0.65, "Be": 0.01}, "threshold_shift_V": -0.812, "largest_force_left_eV_per_angstrom": 0.296, "dopants": {"Be": {"effective_coordination_number": 3.36, "oxygen_bond_angstrom": 1.606, "share_of_its_oxygens_on_Si": 0.29, "share_of_its_oxygens_on_Hf": 0.57}, "Nb": {"effective_coordination_number": 4.7, "oxygen_bond_angstrom": 1.93, "share_of_its_oxygens_on_Si": 0.12, "share_of_its_oxygens_on_Hf": 0.62}}, "Si_O_Si_bridges": 44, "oxygens_on_one_Si": 8, "O_O_bonds": 0}, "structure_from_the_learned_potentials": {"cell_angstrom": [10.5, 10.5, 30.0], "elements": "Si O O O O Si Si O O O Si O Si O O Si Si O Si Si O O O O O O O Si O O Si O O O O O O O Si O Si Si O O Si O Si O O O O Si O O O O Si O O O Si O O Si O O Si O O Si Si Si O O O O Hf O O Hf Hf O O O O O Hf O O O O O Hf O O O Hf O O O O O O Hf O O Hf Hf Hf O O O O O Hf O O Hf Hf Hf O O Hf O O Hf O O O O Hf Hf O O Hf O Hf O Hf Hf O Hf Hf O O Nb O Nb O Be Nb O O O O O O Be Be Be O O Nb O O O Be O O O O Be O O Nb Nb O", "tags": "111110100100100011010101010011010011110010011010100100100001111001011011112111211211121112121122212211112122121221111112222221212122112222122222111111111111111111111111111111111", "positions_angstrom": [[7.306, 3.88, 12.152], [6.932, 10.467, 13.146], [2.897, 8.747, 10.98], [2.753, 9.094, 13.513], [6.087, 4.926, 12.173], [1.683, 9.349, 5.992], [9.087, 7.145, 9.607], [3.358, 4.165, 8.588], [4.925, 0.256, 5.749], [6.951, 2.546, 12.972], [9.61, 0.079, 6.176], [5.833, 0.377, 8.216], [3.382, 1.845, 11.518], [0.012, 7.313, 8.868], [5.95, 8.423, 5.42], [5.747, 9.278, 8.486], [8.133, 1.868, 10.086], [0.286, 3.64, 11.902], [7.364, 8.308, 6.264], [6.344, 1.188, 12.279], [2.105, 6.207, 7.835], [9.868, 7.118, 13.256], [8.967, 1.576, 5.998], [7.506, 0.898, 15.597], [4.511, 8.769, 7.541], [5.367, 8.764, 9.959], [7.072, 8.589, 7.847], [4.584, 9.181, 5.947], [9.346, 0.881, 10.604], [2.3, 0.726, 11.951], [1.116, 0.447, 8.297], [9.97, 2.28, 13.93], [8.209, 4.13, 6.688], [3.106, 8.949, 5.269], [0.698, 8.27, 14.894], [2.496, 6.096, 15.589], [6.826, 1.113, 10.718], [7.28, 6.977, 13.053], [8.014, 2.541, 6.92], [8.266, 6.064, 8.589], [10.111, 9.93, 10.61], [0.682, 6.831, 7.464], [0.907, 7.991, 6.385], [9.044, 8.749, 10.169], [5.747, 6.364, 12.985], [1.533, 2.036, 8.282], [7.445, 10.062, 14.653], [8.243, 2.182, 8.492], [1.658, 5.114, 10.328], [2.145, 10.183, 7.304], [6.48, 2.259, 6.512], [2.135, 9.622, 12.129], [10.131, 0.107, 7.734], [10.202, 5.732, 6.808], [8.59, 4.656, 12.945], [7.892, 6.78, 6.095], [8.597, 5.654, 7.039], [3.987, 2.076, 7.322], [8.492, 9.428, 5.857], [8.889, 6.319, 10.977], [1.665, 4.381, 11.779], [3.775, 6.556, 9.739], [8.012, 3.367, 10.772], [5.31, 1.259, 6.953], [0.48, 10.253, 5.298], [3.555, 1.873, 9.905], [3.064, 2.584, 8.52], [0.968, 10.217, 9.738], [4.87, 7.266, 11.99], [2.675, 5.5, 9.155], [4.201, 7.824, 10.652], [8.658, 6.328, 12.565], [9.878, 0.72, 16.636], [4.56, 8.234, 19.621], [1.926, 9.273, 22.917], [9.775, 7.961, 20.672], [6.046, 8.48, 17.134], [7.743, 5.36, 16.354], [8.924, 9.273, 22.916], [2.844, 9.473, 15.483], [2.015, 1.121, 20.462], [3.676, 8.947, 24.73], [2.4, 3.014, 20.322], [8.037, 8.755, 17.321], [9.147, 5.752, 19.02], [1.921, 1.3, 22.716], [10.1, 9.101, 16.694], [4.032, 0.392, 16.036], [3.597, 0.019, 21.132], [5.425, 4.021, 22.916], [3.514, 3.171, 17.797], [8.926, 4.025, 22.919], [4.43, 1.356, 17.723], [1.426, 0.411, 15.119], [3.674, 1.254, 24.67], [0.174, 6.506, 24.681], [3.676, 10.386, 23.199], [6.374, 9.031, 15.263], [7.175, 6.505, 24.675], [1.926, 4.025, 22.914], [10.1, 2.548, 20.165], [4.479, 5.216, 16.682], [6.202, 2.601, 17.117], [5.671, 6.265, 20.432], [0.178, 3.695, 24.729], [7.28, 5.25, 21.152], [5.425, 7.8, 24.306], [0.174, 10.388, 23.2], [6.191, 4.65, 17.56], [7.174, 3.695, 24.731], [0.193, 5.041, 21.073], [0.174, 8.948, 24.729], [8.923, 1.301, 22.719], [3.754, 5.497, 21.029], [5.386, 10.215, 20.267], [6.398, 6.7, 18.334], [0.213, 0.027, 20.942], [8.902, 4.179, 20.341], [8.832, 1.095, 20.541], [8.924, 7.801, 24.307], [8.926, 6.552, 22.722], [3.676, 6.505, 24.678], [5.424, 2.549, 24.305], [5.422, 1.3, 22.72], [0.174, 1.255, 24.672], [8.642, 7.692, 19.0], [7.173, 8.946, 24.73], [8.973, 9.415, 14.612], [5.423, 6.548, 22.722], [5.59, 10.098, 18.194], [8.925, 2.55, 24.305], [1.924, 7.802, 24.31], [9.886, 7.018, 17.09], [7.292, 7.717, 20.609], [0.175, 5.14, 23.207], [5.426, 9.271, 22.914], [3.676, 5.138, 23.205], [7.176, 1.254, 24.677], [1.994, 4.883, 20.209], [7.176, 5.137, 23.204], [1.924, 6.552, 22.725], [1.925, 2.55, 24.302], [7.176, 10.388, 23.203], [3.675, 3.696, 24.73], [4.745, 1.371, 12.252], [1.014, 6.376, 14.46], [8.182, 3.746, 18.291], [2.874, 8.066, 18.613], [5.666, 4.353, 19.463], [4.185, 6.429, 15.658], [9.382, 5.118, 17.126], [2.748, 6.214, 18.611], [0.399, 9.446, 12.061], [5.055, 6.284, 14.392], [1.049, 4.545, 18.109], [2.917, 3.344, 11.958], [10.392, 5.224, 15.243], [0.241, 9.049, 20.122], [9.828, 3.473, 12.99], [8.61, 7.648, 21.569], [1.752, 8.898, 17.165], [1.758, 5.586, 12.906], [8.125, 1.933, 17.106], [2.826, 0.603, 18.708], [9.594, 3.146, 16.476], [7.196, 10.391, 21.074], [6.087, 2.904, 20.09], [1.75, 8.521, 19.906], [4.119, 7.942, 16.508], [7.514, 2.674, 20.691], [8.142, 0.953, 18.613], [10.047, 8.642, 13.774], [10.039, 9.258, 18.685], [1.801, 3.249, 15.701], [2.552, 4.46, 16.969], [0.408, 1.912, 15.441], [5.286, 1.639, 19.665]]}, "structure_after_r2SCAN": {"cell_angstrom": [10.5, 10.5, 30.0], "elements": "Si O O O O Si Si O O O Si O Si O O Si Si O Si Si O O O O O O O Si O O Si O O O O O O O Si O Si Si O O Si O Si O O O O Si O O O O Si O O O Si O O Si O O Si O O Si Si Si O O O O Hf O O Hf Hf O O O O O Hf O O O O O Hf O O O Hf O O O O O O Hf O O Hf Hf Hf O O O O O Hf O O Hf Hf Hf O O Hf O O Hf O O O O Hf Hf O O Hf O Hf O Hf Hf O Hf Hf O O Nb O Nb O Be Nb O O O O O O Be Be Be O O Nb O O O Be O O O O Be O O Nb Nb O", "tags": "111110100100100011010101010011010011110010011010100100100001111001011011112111211211121112121122212211112122121221111112222221212122112222122222111111111111111111111111111111111", "positions_angstrom": [[7.291, 3.844, 12.133], [6.909, 10.408, 12.987], [2.868, 8.736, 10.818], [2.917, 9.077, 13.316], [6.06, 4.889, 12.067], [1.683, 9.349, 5.992], [9.092, 7.119, 9.608], [3.358, 4.165, 8.588], [4.925, 0.256, 5.749], [6.887, 2.513, 12.936], [9.61, 0.079, 6.176], [5.833, 0.377, 8.216], [3.333, 1.854, 11.507], [0.012, 7.313, 8.868], [5.95, 8.423, 5.42], [5.747, 9.278, 8.486], [8.116, 1.866, 10.082], [0.249, 3.841, 12.101], [7.364, 8.308, 6.264], [6.291, 1.173, 12.211], [2.105, 6.207, 7.835], [9.849, 7.028, 13.247], [8.967, 1.576, 5.998], [7.585, 0.714, 15.434], [4.511, 8.769, 7.541], [5.382, 8.758, 9.955], [7.072, 8.589, 7.847], [4.584, 9.181, 5.947], [9.302, 0.845, 10.609], [2.243, 0.715, 11.872], [1.116, 0.447, 8.297], [9.995, 2.132, 13.803], [8.209, 4.13, 6.688], [3.106, 8.949, 5.269], [0.853, 8.276, 14.628], [2.492, 5.912, 15.516], [6.767, 1.14, 10.649], [7.237, 6.988, 12.914], [8.014, 2.541, 6.92], [8.266, 6.064, 8.589], [10.075, 9.909, 10.586], [0.682, 6.831, 7.464], [0.907, 7.991, 6.385], [9.017, 8.722, 10.162], [5.729, 6.322, 12.874], [1.533, 2.036, 8.282], [7.516, 9.926, 14.424], [8.243, 2.182, 8.492], [1.67, 5.131, 10.344], [2.145, 10.183, 7.304], [6.48, 2.259, 6.512], [2.164, 9.601, 12.009], [10.131, 0.107, 7.734], [10.202, 5.732, 6.808], [8.477, 4.659, 12.974], [7.892, 6.78, 6.095], [8.597, 5.654, 7.039], [3.987, 2.076, 7.322], [8.492, 9.428, 5.857], [8.924, 6.276, 10.96], [1.664, 4.462, 11.836], [3.813, 6.539, 9.677], [8.015, 3.352, 10.765], [5.31, 1.259, 6.953], [0.48, 10.253, 5.298], [3.554, 1.88, 9.9], [3.064, 2.584, 8.52], [0.938, 10.213, 9.731], [4.803, 7.244, 11.947], [2.675, 5.5, 9.155], [4.192, 7.812, 10.591], [8.625, 6.283, 12.537], [10.007, 0.499, 16.423], [4.611, 8.009, 19.485], [2.005, 9.138, 22.69], [9.782, 7.818, 20.472], [6.136, 8.255, 16.857], [7.777, 5.189, 16.043], [9.004, 9.138, 22.688], [2.938, 9.304, 15.288], [2.131, 0.902, 20.24], [3.756, 8.812, 24.503], [2.501, 2.79, 20.113], [8.199, 8.295, 16.986], [9.313, 5.717, 18.543], [2.001, 1.166, 22.488], [10.168, 8.911, 16.428], [4.198, 0.144, 15.877], [3.715, -0.158, 20.915], [5.504, 3.887, 22.688], [3.677, 2.936, 17.573], [9.005, 3.89, 22.692], [4.574, 1.131, 17.549], [1.616, 0.312, 14.902], [3.754, 1.12, 24.443], [0.254, 6.372, 24.453], [3.756, 10.251, 22.972], [6.466, 8.874, 15.038], [7.255, 6.37, 24.448], [2.006, 3.89, 22.687], [10.154, 2.463, 19.886], [4.558, 5.048, 16.515], [6.324, 2.413, 16.943], [5.688, 6.107, 20.234], [0.257, 3.56, 24.502], [7.402, 5.176, 20.874], [5.504, 7.666, 24.078], [0.254, 10.253, 22.973], [6.252, 4.447, 17.383], [7.253, 3.561, 24.504], [0.247, 4.917, 20.817], [0.254, 8.814, 24.502], [9.002, 1.167, 22.492], [3.831, 5.302, 20.818], [5.515, 9.956, 20.089], [6.492, 6.509, 18.163], [0.277, -0.126, 20.668], [8.985, 4.106, 20.002], [8.916, 1.021, 20.353], [9.004, 7.667, 24.079], [9.006, 6.418, 22.494], [3.756, 6.37, 24.45], [5.504, 2.415, 24.078], [5.502, 1.166, 22.492], [0.254, 1.12, 24.445], [8.586, 7.534, 18.869], [7.253, 8.812, 24.503], [9.046, 9.328, 14.347], [5.502, 6.414, 22.495], [5.779, 9.819, 18.01], [9.005, 2.415, 24.078], [2.004, 7.668, 24.082], [10.328, 6.62, 16.275], [7.27, 7.67, 20.469], [0.255, 5.005, 22.979], [5.506, 9.137, 22.686], [3.756, 5.004, 22.977], [7.255, 1.119, 24.449], [2.061, 4.661, 20.006], [7.255, 5.002, 22.977], [2.003, 6.418, 22.498], [2.005, 2.415, 24.074], [7.256, 10.253, 22.975], [3.754, 3.561, 24.502], [4.689, 1.34, 12.23], [0.921, 6.288, 14.51], [8.246, 3.642, 18.032], [2.929, 7.9, 18.427], [5.717, 4.152, 19.266], [4.173, 6.257, 15.534], [9.428, 4.889, 16.686], [2.824, 6.05, 18.439], [0.408, 9.377, 12.017], [5.066, 6.195, 14.291], [1.214, 4.286, 17.985], [2.866, 3.34, 11.966], [10.335, 4.726, 14.721], [0.274, 8.866, 19.872], [9.934, 3.686, 13.346], [8.637, 7.567, 21.407], [1.819, 8.712, 16.957], [1.834, 5.68, 12.935], [8.22, 1.726, 16.922], [2.969, 0.354, 18.498], [9.722, 2.921, 16.36], [7.315, 10.281, 20.866], [6.154, 2.712, 19.893], [1.788, 8.364, 19.702], [4.19, 7.75, 16.373], [7.61, 2.589, 20.444], [8.268, 0.732, 18.409], [10.18, 8.594, 13.524], [10.084, 8.933, 18.409], [1.887, 3.094, 15.517], [2.663, 4.245, 16.805], [0.523, 1.737, 15.23], [5.436, 1.391, 19.463]]}, "run_times": ["melt and quench of 2 cells with the learned potential PET-MAD, 64 runs (177 atoms): 2,100 to 5,420 s each on 4 vCPUs (AMD EPYC, Intel Xeon).", "r²SCAN relaxation, 127 runs (177 atoms): 115 to 738 s each on 16 vCPUs (AMD EPYC, Intel Xeon).", "HSE06 single point, 4 runs (177 atoms): 435 to 541 s each on 16 vCPUs (AMD EPYC)."]}